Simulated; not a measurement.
{"formula": "Am3CmV4O16", "space_group": "C222", "property": "refractive index and optical absorption", "method": {"name": "r²SCAN by independent particles, moved to HSE06's gap, without excitons, local fields, phonons or spin–orbit coupling", "program": "dft", "known_error": "In our test on PbTe, whose gap spin–orbit coupling nearly closes, this method falsely made it a solar cell of 28% efficiency."}, "notes": ["Spin–orbit coupling, which is left out, splits a partly filled f shell, and may change the gap and this spectrum markedly.", "The onsets share the error of HSE06's gap. We have no test on such magnets, and in our tests on four magnetic dioxides of actinides HSE06 missed the measured gap by 0.3 eV on average.", "The remaining notes are on the crystal's structure and ground state.", "Nearly all the compounds of Am and Cm from which the hull is built are copies of like elements' compounds, so a missing competing phase is likelier than usual.", "A partly filled 5f shell has several states in r²SCAN, and a calculation can end in one that is up to 0.1 eV per atom above the lowest, with another gap and another ranking of the magnetic orders. In our tests against measurement, r²SCAN bound trivalent americium too weakly, by about 0.8 eV for each Am atom, and tetravalent by 0.4. So it can make americium divalent where it really isn't.", "The ground state's moments on americium are the spins alone, without the orbital moments that spin–orbit coupling brings. In trivalent americium, the usual kind, the orbital moment cancels the spin, so americium may really have no moment.", "r²SCAN puts the filled 5f levels of americium too high and the empty ones too low, so the real gap may be much wider than r²SCAN's, as it was by 1.5 to 2 eV in our tests of three dioxides.", "The ground state's two gaps alone don't show whether spin–orbit coupling has inverted the bands.", "With spin–orbit coupling a gap in r²SCAN is usually too narrow, unless the bands are inverted, so it needn't be nearer the real one than the gap without.", "r²SCAN can choose the wrong magnetic order, or give one to a crystal that really has none."], "caution": "Some of these results are doubtful; see the notes after them.", "values": {"refractive_index_at_long_wavelengths": 2.05, "electronic_permittivity": 4.19, "refractive_index_at_589_nm": 2.1, "refractive_index_at_589_nm_by_polarisation": {"along a": 2.2, "along b": 2.05, "along c": 2.05}, "birefringence_at_long_wavelengths": 0.141, "birefringence_at_589_nm": 0.15, "abbe_number": 25, "onset_of_direct_absorption_at_1_per_μm_eV": 3.13, "onset_above_band_gap_eV": 0.04, "onset_of_direct_absorption_at_10_per_μm_eV": 4.58, "direct_absorption_at_589_nm_per_μm": 0, "efficiency_of_an_ideal_solar_cell_0.5_μm_thick_by_direct_absorption_percent": 2.1}, "structure": {"cell": {"a": 6.418, "b": 10.306, "c": 10.36}, "sites": [["Am", "2a", 0, 0, 0], ["Am", "4k", 0.25, 0.25, 0.25], ["Cm", "2c", 0.5, 0, 0.5], ["V", "2b", 0, 0.5, 0], ["V", "2d", 0, 0, 0.5], ["V", "4k", 0.25, 0.25, 0.7502], ["O", "8l", 0.0816, 0.3419, 0.6605], ["O", "8l", 0.0797, 0.1592, 0.8399], ["O", "8l", 0.1698, 0.4098, 0.0907], ["O", "8l", 0.1697, 0.0911, 0.4102]], "relaxed_in": "r²SCAN", "starting_structure": "a guess, made by putting other elements into another crystal's structure, with its cell estimated from like compounds, by learned potentials and a fit to DFT's volumes"}, "ground_state": {"method": "r²SCAN", "program": "dft", "energy_above_hull_meV_per_atom": 0, "magnetic_order": "ferrimagnetic"}, "notes_on_the_results": {"notes": ["Spin–orbit coupling takes much of r²SCAN's gap, so this spectrum, which lacks it, may be far from the real one.", "Every transition is moved up by 2.45 eV, which makes the least direct gap 3.09 eV, as in HSE06. That is also its band gap. The calculated cell is nearly 2 copies of a smaller one, whose bands it folds together, so the least direct gap here may be an indirect gap of that smaller cell.", "The transition across r²SCAN's least direct gap, at Γ in this cell's folded zone, is forbidden or nearly so: its Kane energy 2|p|²/m is under 0.01 eV. No transition at that point up to 3.0 eV higher has a mean Kane energy of 1 eV.", "The polarisations' onsets lie close together: their spread, from where one reaches 1 per μm to where all do, is 0.02 eV.", "Up to 10 eV, the mean ε₂, smoothed by 0.1 eV, has 7 peaks, of which the lowest in energy and the most prominent are 0.43 at 3.3 eV, 3.0 at 5.4 eV, 2.4 at 6.2 eV and 4.9 at 7.0 eV.", "Sunlight (AM1.5G) offers 1.4 mA/cm² above the band gap of 3.09 eV, of which a film 500 nm thick on a mirror, with no reflection at its front, absorbs 0.8. With only the radiative loss of a perfect absorber with that gap, a film's efficiency would be 2.1%. That is as uncertain as the absorption near the edge.", "The shift exceeds the gap that it corrects, so the strength of the absorption near the edge is uncertain. Where that absorption is strong, the index is uncertain too, even at long wavelengths. In a magnet one shift for all transitions is crude, and those within an ion's own shell, which colour many such crystals, are missing. With Am and Cm, spin–orbit coupling could lower the edge by anything from almost nothing to about 1.2 eV, and no value from this spectrum is corrected for that. If p, d or f levels of Am and Cm form a band edge, spin–orbit coupling mixes them, which can brighten a weak or forbidden transition, though not one that parity forbids. r²SCAN misplaces the f levels of Am and Cm, so the transitions from or to them are unreliable."]}, "run_times": {"this_property": ["HSE06 single point with band energies, 2 runs (24 atoms, 24 k-points, bands at 2 k-points, spin-polarised): 5.5 to 7.7 min each on 16 vCPUs (Intel Xeon).", "PBEsol+U single point, 2 runs (24 atoms, 12 k-points, spin-polarised): 42 to 92 s each on 4 vCPUs (Intel Xeon).", "PBEsol+U search for the lowest filling of the orbitals (24 atoms, 12 k-points, spin-polarised, light settings): 3.2 min on 4 vCPUs (Intel Xeon).", "r²SCAN single point with independent-particle optics, 2 runs (24 atoms, 108 k-points, spin-polarised): 2.5 min (1 k-point for the optics, 100 empty bands) and 37 min (141 empty bands, k·p interpolation between the k-points) on 16 vCPUs (Intel Xeon).", "Together these used 15 vCPU-hours."]}}